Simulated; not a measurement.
{"material": "GaN with La on 33.3% of the cation sites, stress-free", "series": ["GaN with 16 X on cation sites, in a cell of 48 formula units, stress-free: the element X changes", "GaN with n La on cation sites, in a cell of 48 formula units, stress-free: the number n changes"], "method": "Plane-wave PAW DFT in our DFT code, with static nuclei, in a neutral periodic cell of 48 formula units, Ga32La16N48. Structures were searched with the learned potential PET-MAD, which also proposed the steps, and relaxed on r²SCAN+rVV10's forces at the k-point (¼, ¼, ¼). Values in r²SCAN, PBEsol and LDA are each relaxed again in that functional, on its own lattice, and HSE06's are single points on the r²SCAN+rVV10 structures. Energies, gaps and charges are taken on four k-points that include Γ, after a search for lower electronic states, which also tries spin in the main method, and in the others if the gap is narrow. A gap is between the last filled and the first empty level there, a defect's included. The smooth cutoff is centred at 570 eV, or 510 eV in HSE06. The cell's size and c/a are free, and it keeps its hexagonal shape. The cations are in one fixed quasi-random arrangement. Coordinations are Hoppe's effective ones, with their weighted bond lengths. The dopants' and vacancies' sites aren't searched again in the reversed state, so it can differ in energy.", "known_errors": ["The checks against measurements give mean differences, for r²SCAN+rVV10 unless another method is named. Our marks were set beforehand. A value's is in brackets, and changes between compositions or stresses have to be within 50% of their size, with 80% going the right way.", "The polarisation, against the remanent one of AlScN, AlBN, AlYN, AlGdN, GaScN and ZnMgO films: 7% off on 15 values (mark 10%); the changes are 37% off; 6 of 6 go the right way. This met our marks.", "The steepest slope of a uniform reversal's energy against its polarisation, in stress-free cells, against alloy films' coercive fields: 4.0 times as large on 9 values (mark 50%). This missed our marks. In clamped AlScN it's 6 times. Films switch by nuclei and moving walls.", "That slope's relative changes, against those of coercive fields: the changes are 39% off; 12 of 14 go the right way. This met our marks.", "Barriers have no measured values. Other dopants weren't checked, nor the effects of vacancies.", "VASP's r²SCAN+rVV10 differs by 1% on 6 barriers (of 228 meV per formula unit on average).", "In undoped crystals, on 24 barriers (of 409 meV per formula unit on average), the differences from the RPA are 3% for r²SCAN+rVV10, 4% for r²SCAN, 8% for PBEsol, 4% for LDA and 2% for HSE06.", "The free path is searched twice, the second time harder, and the lower sound one is kept. ", "Our DFT code warns that the Berry phases' mesh is coarse, but 2×2×4 k-points changed 7 polarisations by 0.2% at most.", "Another quasi-random arrangement of the dopants changed 12 uniform barriers by 4% on average, and 19 meV per formula unit at most."], "starting_state": {"r²SCAN+rVV10": {"a_A": 3.431, "c_A": 5.52, "c_over_a": 1.609, "mean_u": 0.3803, "least_and_most_buckling_of_a_column_A": [0.26, 0.89], "volume_per_cation_site_A3": 28.14, "by_element": {"Ga": {"coordination": 3.9, "bond_A": 1.981, "bader_charge_e": 1.59}, "La": {"coordination": 4.0, "bond_A": 2.376, "bader_charge_e": 1.82}, "N": {"coordination": 3.2, "bond_A": 2.019, "bader_charge_e": -1.67}}}, "gap_eV": {"r²SCAN+rVV10": 1.5, "HSE06": 2.29}}, "uniform_reversal": {"by the layered hexagonal structure": {"motion": "Each buckled layer flattens, and buckles the other way.", "no_band_to_a_reversed_state": "In r²SCAN+rVV10 the reversed state had 1 of its 24 columns turn back. It ended with a mean buckling of 0.6 Å the reversed way, 0 columns flat, and its atoms 0.33 Å rms sideways from their sites."}}, "run_times": ["relaxations in our DFT code, with steps from PET-MAD, with no result as it ran out of memory: 118 s on 8 vCPUs (AMD EPYC).", "one route's r²SCAN+rVV10 relaxations and elastic bands in our DFT code, with starts and steps from PET-MAD (96 atoms): 446 s on 16 vCPUs (AMD EPYC).", "r²SCAN+rVV10 single points in our DFT code, with a search for lower electronic states and Bader charges (96 atoms): 512 s on 8 vCPUs (AMD EPYC).", "the phases, bands and saddle relaxed again in r²SCAN, in our DFT code, with steps from PET-MAD (96 atoms): 332 s on 4 vCPUs (AMD EPYC).", "r²SCAN single points in our DFT code, with a search for lower electronic states (96 atoms): 65 s on 8 vCPUs (AMD EPYC).", "the phases, bands and saddle relaxed again in PBEsol, in our DFT code, with steps from PET-MAD (96 atoms): 259 s on 4 vCPUs (AMD EPYC).", "PBEsol single points in our DFT code, with a search for lower electronic states (96 atoms): 50 s on 8 vCPUs (AMD EPYC).", "the phases, bands and saddle relaxed again in LDA, in our DFT code, with steps from PET-MAD (96 atoms): 247 s on 4 vCPUs (AMD EPYC).", "LDA single points in our DFT code, with a search for lower electronic states (96 atoms): 56 s on 8 vCPUs (AMD EPYC).", "HSE06 single points in our DFT code, with a search for lower electronic states (96 atoms): 55 s on one H200."]}